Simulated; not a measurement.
{"series": "A metal's adatom takes a ligand from the terrace and desorbs (the metal and its face: Ru on Ru(10-10); the element that it takes: O; the atoms of that element that it already has: 3; its other ligands, which are O atoms: 0)", "what_changes": "the atoms of that element on the cell's terrace", "about": "These values are gathered from the members' own records, and the series may have further members that aren't given here. A pair of members is compared in the methods that have both. The methods disagree on it if two put it in opposite orders, each by more than any stated margin, and it's otherwise too close to tell if one is within that margin. Signs are counted likewise. A percentage is null where the mean size is within the margin. Agreement between methods doesn't show that they're right.", "quantities": [{"quantity": "the barrier to the ligand's uptake, from the lowest earlier minimum, in eV", "methods_and_checks": [{"for": ["1"], "about": "Plane-wave PAW DFT on slabs in the DFT code, with no zero-point terms. A learned potential proposed the structures, r²SCAN+rVV10 converged them, and any other method is a single point on those. This sort of step hasn't been checked against measurements. In a related check of 14 measured bonds of H, O, Cl and I atoms to metals, r²SCAN+rVV10 overbound by a mean 12% (28% in the four with a halogen), where RPBE erred by 5%. The methods' agreement is therefore also counted without them. Each member's path starts from just one arrangement. So a difference of several tenths of an eV, or as much as a barrier itself, may only reflect the side from which the ligand comes, or a missed path."}, {"for": ["4", "9"], "about": "Plane-wave PAW DFT on slabs in the DFT code, with no zero-point terms. A learned potential proposed the structures, r²SCAN+rVV10 converged them, and any other method is a single point on those. This sort of step hasn't been checked against measurements. In a related check of 14 measured bonds of H, O, Cl and I atoms to metals, r²SCAN+rVV10 overbound by a mean 12% (28% in the four with a halogen), where RPBE erred by 5%. RPBE has no dispersion term, so can put a state that dispersion binds, as it does a large adsorbed molecule, far too high. The methods' agreement is therefore also counted without it. Each member's path starts from just one arrangement. So a difference of several tenths of an eV, or as much as a barrier itself, may only reflect the side from which the ligand comes, or a missed path."}], "members": [{"member": "1", "note": "Its own record lists a doubt. The barrier's saddle is that of the approach across the terrace, with the new bond's atoms still 3.1 Å apart. The barrier counts from before a move of 5.7 Å to the path's start, whose own saddle wasn't located. ", "r²SCAN+rVV10": 0.68, "rev-vdW-DF2": 0.66, "RPBE": 0.6}, {"member": "4", "note": "Its own record lists a doubt. The barrier's saddle is that of the approach across the terrace, with the new bond's atoms still 3.0 Å apart. The barrier counts from before a move of 5.0 Å to the path's start, whose own saddle wasn't located. ", "r²SCAN+rVV10": 0.61, "rev-vdW-DF2": 0.55, "RPBE": 0.44}, {"member": "9", "note": "Another ligand's bond also changes on the way, so the path isn't that of this uptake alone."}], "agreement": {"margin": 0.03, "rev-vdW-DF2 against r²SCAN+rVV10": {"on_each_member's_sign": {"agree": 2, "disagree": 0}, "on_each_pair's_order": {"agree": 1, "disagree": 0}, "mean_difference": -0.04, "mean_absolute_difference_as_percent_of_the_mean_size": 6.2, "mean_absolute_difference_in_changes_between_members_as_percent_of_their_mean_size": 57.1}, "RPBE against r²SCAN+rVV10": {"on_each_member's_sign": {"agree": 2, "disagree": 0}, "on_each_pair's_order": {"agree": 1, "disagree": 0}, "mean_difference": -0.125, "mean_absolute_difference_as_percent_of_the_mean_size": 19.4, "mean_absolute_difference_in_changes_between_members_as_percent_of_their_mean_size": 128.6}}}, {"quantity": "the reaction energy of the ligand's uptake, to the lowest adsorbed product found, in eV", "methods_and_checks": [{"for": ["1"], "about": "Plane-wave PAW DFT on slabs in the DFT code, with no zero-point terms. A learned potential proposed the structures, r²SCAN+rVV10 converged them, and any other method is a single point on those. This sort of step hasn't been checked against measurements. In a related check of 14 measured bonds of H, O, Cl and I atoms to metals, r²SCAN+rVV10 overbound by a mean 12% (28% in the four with a halogen), where RPBE erred by 5%. The methods' agreement is therefore also counted without them."}, {"for": ["4", "9"], "about": "Plane-wave PAW DFT on slabs in the DFT code, with no zero-point terms. A learned potential proposed the structures, r²SCAN+rVV10 converged them, and any other method is a single point on those. This sort of step hasn't been checked against measurements. In a related check of 14 measured bonds of H, O, Cl and I atoms to metals, r²SCAN+rVV10 overbound by a mean 12% (28% in the four with a halogen), where RPBE erred by 5%. RPBE has no dispersion term, so can put a state that dispersion binds, as it does a large adsorbed molecule, far too high. The methods' agreement is therefore also counted without it."}], "members": [{"member": "1", "note": "Its own record lists a doubt.", "r²SCAN+rVV10": 0.08, "rev-vdW-DF2": 0.12, "RPBE": 0.11}, {"member": "4", "note": "Its own record lists a doubt.", "r²SCAN+rVV10": 0.02, "rev-vdW-DF2": 0.03, "RPBE": 0.01}, {"member": "9", "note": "Its own record lists a doubt.", "r²SCAN+rVV10": -0.45, "rev-vdW-DF2": -0.38, "RPBE": -0.13}], "agreement": {"margin": 0.03, "rev-vdW-DF2 against r²SCAN+rVV10": {"on_each_member's_sign": {"agree": 2, "disagree": 0, "too_close_to_tell": 1}, "on_each_pair's_order": {"agree": 3, "disagree": 0}, "mean_difference": 0.04, "mean_absolute_difference_as_percent_of_the_mean_size": 21.8, "mean_absolute_difference_in_changes_between_members_as_percent_of_their_mean_size": 11.3}, "RPBE against r²SCAN+rVV10": {"on_each_member's_sign": {"agree": 2, "disagree": 0, "too_close_to_tell": 1}, "on_each_pair's_order": {"agree": 3, "disagree": 0}, "mean_difference": 0.113, "mean_absolute_difference_as_percent_of_the_mean_size": 65.5, "mean_absolute_difference_in_changes_between_members_as_percent_of_their_mean_size": 62.3}}}, {"quantity": "the desorption energy of the lowest adsorbed product found, in eV", "methods_and_checks": [{"for": ["1"], "about": "Plane-wave PAW DFT on slabs in the DFT code, with no zero-point terms. A learned potential proposed the structures, r²SCAN+rVV10 converged them, and any other method is a single point on those. This sort of step hasn't been checked against measurements. In a related check of 14 measured bonds of H, O, Cl and I atoms to metals, r²SCAN+rVV10 overbound by a mean 12% (28% in the four with a halogen), where RPBE erred by 5%. The methods' agreement is therefore also counted without them."}, {"for": ["4", "9"], "about": "Plane-wave PAW DFT on slabs in the DFT code, with no zero-point terms. A learned potential proposed the structures, r²SCAN+rVV10 converged them, and any other method is a single point on those. This sort of step hasn't been checked against measurements. In a related check of 14 measured bonds of H, O, Cl and I atoms to metals, r²SCAN+rVV10 overbound by a mean 12% (28% in the four with a halogen), where RPBE erred by 5%. RPBE has no dispersion term, so can put a state that dispersion binds, as it does a large adsorbed molecule, far too high. The methods' agreement is therefore also counted without it."}], "members": [{"member": "1", "note": "Its own record lists a doubt.", "r²SCAN+rVV10": 7.76, "rev-vdW-DF2": 7.13, "RPBE": 5.18}, {"member": "4", "note": "Its own record lists a doubt.", "r²SCAN+rVV10": 7.23, "rev-vdW-DF2": 6.5, "RPBE": 4.49}, {"member": "9", "note": "Its own record lists a doubt.", "r²SCAN+rVV10": 4.05, "rev-vdW-DF2": 3.27, "RPBE": 1.09}], "agreement": {"margin": 0.03, "rev-vdW-DF2 against r²SCAN+rVV10": {"on_each_member's_sign": {"agree": 3, "disagree": 0}, "on_each_pair's_order": {"agree": 3, "disagree": 0}, "mean_difference": -0.713, "mean_absolute_difference_as_percent_of_the_mean_size": 11.2, "mean_absolute_difference_in_changes_between_members_as_percent_of_their_mean_size": 4.0}, "RPBE against r²SCAN+rVV10": {"on_each_member's_sign": {"agree": 3, "disagree": 0}, "on_each_pair's_order": {"agree": 3, "disagree": 0}, "mean_difference": -2.76, "mean_absolute_difference_as_percent_of_the_mean_size": 43.5, "mean_absolute_difference_in_changes_between_members_as_percent_of_their_mean_size": 10.2}}}, {"quantity": "the reaction energy, to the product in the gas, in eV", "methods_and_checks": [{"for": ["1"], "about": "Plane-wave PAW DFT on slabs in the DFT code, with no zero-point terms. A learned potential proposed the structures, r²SCAN+rVV10 converged them, and any other method is a single point on those. This sort of step hasn't been checked against measurements. In a related check of 14 measured bonds of H, O, Cl and I atoms to metals, r²SCAN+rVV10 overbound by a mean 12% (28% in the four with a halogen), where RPBE erred by 5%. The methods' agreement is therefore also counted without them."}, {"for": ["4", "9"], "about": "Plane-wave PAW DFT on slabs in the DFT code, with no zero-point terms. A learned potential proposed the structures, r²SCAN+rVV10 converged them, and any other method is a single point on those. This sort of step hasn't been checked against measurements. In a related check of 14 measured bonds of H, O, Cl and I atoms to metals, r²SCAN+rVV10 overbound by a mean 12% (28% in the four with a halogen), where RPBE erred by 5%. RPBE has no dispersion term, so can put a state that dispersion binds, as it does a large adsorbed molecule, far too high. The methods' agreement is therefore also counted without it."}], "members": [{"member": "1", "note": "Its own record lists a doubt.", "r²SCAN+rVV10": 7.84, "rev-vdW-DF2": 7.25, "RPBE": 5.29}, {"member": "4", "note": "Its own record lists a doubt.", "r²SCAN+rVV10": 7.25, "rev-vdW-DF2": 6.52, "RPBE": 4.51}, {"member": "9", "note": "Its own record lists a doubt.", "r²SCAN+rVV10": 3.6, "rev-vdW-DF2": 2.89, "RPBE": 0.96}], "agreement": {"margin": 0.03, "rev-vdW-DF2 against r²SCAN+rVV10": {"on_each_member's_sign": {"agree": 3, "disagree": 0}, "on_each_pair's_order": {"agree": 3, "disagree": 0}, "mean_difference": -0.677, "mean_absolute_difference_as_percent_of_the_mean_size": 10.9, "mean_absolute_difference_in_changes_between_members_as_percent_of_their_mean_size": 3.3}, "RPBE against r²SCAN+rVV10": {"on_each_member's_sign": {"agree": 3, "disagree": 0}, "on_each_pair's_order": {"agree": 3, "disagree": 0}, "mean_difference": -2.64, "mean_absolute_difference_as_percent_of_the_mean_size": 42.4, "mean_absolute_difference_in_changes_between_members_as_percent_of_their_mean_size": 4.5}}}]}